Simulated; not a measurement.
{"formula": "Fe2NiPd", "space_group": "P4/mmm", "property": "band gap", "method": {"name": "HSE06, without phonons or spin–orbit coupling", "program": "dft", "known_error": "In our tests HSE06 closed several narrow gaps, of up to 0.3 eV, and an optical one of 0.75 eV. A zero can also be false where the real crystal has a lower symmetry."}, "notes": ["The remaining notes are on the crystal's structure and ground state.", "r²SCAN puts the magnetic metals Cr, Fe and Co too low in energy beside many of their compounds, so one that has been made can seem unstable, most of all where that element is among its competing phases.", "r²SCAN can give a metal moments that are too large, or that the real one lacks, and can choose the wrong order."], "structure": {"cell": {"a": 2.624, "c": 7.236}, "sites": [["Fe", "2g", 0, 0, 0.2329], ["Ni", "1c", 0.5, 0.5, 0], ["Pd", "1d", 0.5, 0.5, 0.5]], "relaxed_in": "r²SCAN", "starting_structure": "a calculated one from the Alexandria database"}, "values": {"band_gap_eV": 0.0}, "ground_state": {"method": "r²SCAN", "program": "dft", "energy_above_hull_meV_per_atom": 28, "band_gap_eV": 0.0, "magnetic_order": "ferromagnetic"}, "notes_on_the_results": {"notes": ["Neither spin has a gap at the Fermi level in HSE06."]}, "run_times": {"this_property": ["HSE06 single point with band energies (4 atoms, 288 k-points, bands at 5 k-points, spin-polarised): 13 s on 16 vCPUs (AMD EPYC).", "HSE06 single point (4 atoms, 288 k-points, spin-polarised): 15 s on 16 vCPUs (AMD EPYC).", "Together these used 7.5 vCPU-minutes."]}}